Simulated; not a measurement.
{"formula": "Fr2VI5", "space_group": "Fmm2", "property": "magnetic ground state among collinear orders", "method": {"name": "r²SCAN+U+rVV10 (U = 1 eV on V)", "program": "dft", "known_error": "On oxides and halides with a U in our tests, it told rightly whether a magnet has a net moment or is an antiferromagnet in 158 of 184, missed measured ordered moments by 0.3 μB on average, and gave an order to 10 of 11 that really have none."}, "notes": ["The moments are spins alone, and a site's is that within a sphere whose radius is about 0.4 of its atom's shortest bond.", "A label such as I1 counts that element's sites, in the structure's order.", "The values with spin–orbit coupling rest on a further run, with no atom moved and the spins started along c. All the others leave it out.", "Nearly all the compounds of Fr from which the hull is built are copies of like elements' compounds, so a missing competing phase is likelier than usual.", "In our tests on five chlorides and bromides, the gap in r²SCAN with a U was up to 1.5 eV too narrow.", "With spin–orbit coupling a gap in r²SCAN+U+rVV10 is usually too narrow, so it needn't be nearer the real one than the gap without."], "caution": "Some of these results are doubtful; see the notes after them.", "values": {"magnetic_order": "antiferromagnetic", "kind_of_order_is_decided_in_this_method": true, "net_moment_μB_per_formula_unit": 0.0, "site_moments_μB": {"V": [1.98, -1.98], "I1": [0.05, -0.05], "I3": [0.04, -0.04]}, "with_spin_orbit": {"sizes_of_spin_moments_μB": {"V": 2.0}}, "without_it_on_the_same_k_points": {"sizes_of_spin_moments_μB": {"V": 1.98}}, "list_of_orders": [{"order": "the ground state's order (spins opposed in all of the V–V pairs at 8.00 Å and none at 8.12 Å)", "energy_meV_per_magnetic_atom": -3.5}, {"order": "spins opposed in all of the V–V pairs at 8.00 Å and all at 8.12 Å", "energy_meV_per_magnetic_atom": -3.1}, {"order": "spins opposed in half of the V–V pairs at 8.00 Å and half at 8.12 Å", "energy_meV_per_magnetic_atom": -1.5}, {"order": "parallel spins", "energy_meV_per_magnetic_atom": 0}]}, "structure": {"cell": {"a": 11.798, "b": 12.117, "c": 10.809}, "sites": [["Fr", "8b", 0.25, 0.25, 0], ["V", "4a", 0, 0, 0.2069], ["I", "4a", 0, 0, 0.9672], ["I", "8c", 0, 0.2292, 0.2414], ["I", "8d", 0.2229, 0, 0.2644]], "relaxed_in": "r²SCAN+U+rVV10 (U = 1 eV on V)", "starting_structure": "a guess, made by putting other elements into another crystal's structure, with its cell estimated from like compounds, by learned potentials and a fit to DFT's volumes"}, "ground_state": {"method": "r²SCAN+U+rVV10", "program": "dft", "energy_above_hull_meV_per_atom": 65}, "notes_on_the_results": {"notes": ["By their coarse meshes of k-points, the list's energies can be several meV off.", "Spins are opposed in all of the V–V pairs at 8.00 Å and in none at 8.12 Å. The spins form alternating (100) layers, 5.9 Å apart. With its spins parallel, the net moment is 2.00 μB per formula unit, which counts the spin outside the spheres too.", "This is the lowest state found from six collinear starts. The list's distances and energies, per V, are from rougher runs with fewer k-points, on the structure relaxed from parallel spins. With the full k-points, and relaxed only where that promised a gain, this state lies 3.4 meV per V below parallel spins. Relaxing this order promised next to no gain, so its structure is the one to which the parallel start relaxed. The list leaves out further states, from +0.7 up.", "The electrons with a U may settle in several states, and this is the lowest that a search found in this cell.", "The ground state's band edges weren't searched for again with spin–orbit coupling, so its gap with that may be too wide."]}}